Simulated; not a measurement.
{"formula": "Cs2NiI4", "space_group": "P4/mmm", "property": "effective masses", "method": {"name": "r²SCAN+U+rVV10 without spin–orbit coupling or phonons, as the bare bands' conductivity masses, averaged over each edge's carriers at 300 K", "program": "The DFT code and BoltzTraP2 26.3.1"}, "notes": ["A carrier's mass is the harmonic mean over directions.", "The distance to the next band is the least at one k-point, among the states within 0.1 eV of the edge.", "Spin–orbit coupling on its heavy atoms can change the masses markedly.", "The moments are held in their order, which a real crystal may have lost at 300 K. Another order, even of nearly the same energy, can halve or double a heavy mass.", "Values are capped at 50 mₑ. A heavier mass is only rough, and the interpolation's noise can make it far too light.", "These masses can depend strongly on the U, and with the same U two codes differed by a quarter in one of our tests. Real carriers in such a crystal may hop as small polarons, which are left out.", "The remaining notes are on the crystal's structure and ground state.", "In our tests on five chlorides and bromides, the gap in r²SCAN with a U was up to 1.5 eV too narrow.", "r²SCAN+U+rVV10 can choose the wrong magnetic order, or give one to a crystal that really has none."], "caution": "Some of these results are doubtful; see the notes after them.", "structure": {"cell": {"a": 8.44, "c": 4.921}, "sites": [["Cs", "2e", 0, 0.5, 0.5], ["Ni", "1a", 0, 0, 0], ["I", "4j", 0.225, 0.225, 0]], "relaxed_in": "r²SCAN+U+rVV10 (U = 2.4 eV on Ni)", "starting_structure": "a calculated one, made by putting other elements into a structure from the Materials Project or the Crystallography Open Database and relaxing it with the learned potential PET-OMat"}, "values": {"electron_mass_mₑ": "over 50", "electron_masses_by_direction_mₑ": {"in the ab plane": "over 50", "along c": "over 50"}, "electron_density_of_states_mass_mₑ": 16, "effective_density_of_conduction_states_at_300_K_per_cm3": 1.7e+21, "distance_to_the_next_conduction_band_of_its_spin_eV": 0.29, "hole_mass_mₑ": 1.8, "hole_masses_by_direction_mₑ": {"in the ab plane": 1.2, "along c": "over 50"}, "hole_density_of_states_mass_mₑ": 4.4, "effective_density_of_valence_states_at_300_K_per_cm3": 2.3e+20, "distance_to_the_next_valence_band_of_its_spin_eV": 0.09}, "ground_state": {"method": "r²SCAN+U+rVV10", "program": "dft", "energy_above_hull_meV_per_atom": 138, "magnetic_order": "antiferromagnetic"}, "notes_on_the_results": {"notes": ["Electrons: 690 mₑ in the ab plane and 160 along c, with a harmonic mean of 330. Their density-of-states mass, with all bands and valleys, is 16.4 mₑ. At the edge's own wavevector, the next band of its spin lies 0.34 eV higher. Among the states within 0.1 eV of the edge, that vertical distance falls to about 0.29 eV.", "Holes: 1.21 mₑ in the ab plane and over 230 along c, with a harmonic mean of 1.81. Their density-of-states mass, with all bands and valleys, is 4.38 mₑ. At the edge's own wavevector, the next band of its spin lies 0.37 eV lower. Among the states within 0.1 eV of the edge, that vertical distance falls to about 0.09 eV.", "The magnetic cell is twice as large as the crystal's primitive cell. That folds the bands, so the next band can be the same one, brought from another wavevector.", "The remaining notes are on the crystal's structure and ground state.", "Another structure of this formula, one from OQMD in space group P2_1/m, lies 117 meV per atom below the crystal."], "on_the_method": {"known_error": "We have no test on magnets or on bands as narrow as its electrons', whose masses depend strongly on the functional and the U, and whose real carriers often hop as small polarons."}}, "run_times": {"this_property": ["r²SCAN+U+rVV10 single point with band energies, 5 runs (14 atoms, 4×4×4 k-mesh, spin-polarised): from 23 s (bands at 17 k-points) to 8.4 min (bands at 320 k-points) on 16 vCPUs (Intel Xeon), summing to 18 min.", "BoltzTraP2, band interpolation and Boltzmann transport (14 atoms, 12 bands, 332 irreducible k-points): 6 s on 4 vCPUs (Intel Xeon).", "Together these used 4.8 vCPU-hours."]}}